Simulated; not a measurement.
{"formula": "OsP2", "space_group": "Pnnm", "property": "formation and cohesive energy", "units": {"formation energy": "eV per atom", "cohesive energy": "eV per atom"}, "notes": ["The measured volume is a single paper's, mostly at room temperature, and other papers' can differ from it by 1 or 2%.", "These energies are for 0 K, without zero-point motion, and without spin–orbit coupling unless their method names it.", "The starting structure is a measured one from the Crystallography Open Database, with 6 atoms in the primitive cell.", "A method without structure_from relaxed the crystal itself. Its time sums all of its runs on this crystal, with any search of magnetic orders. A method with structure_from starts from that ground state, whose runs its time leaves out, and so does one with relaxed_again_from, which then relaxes the crystal by its own method. Runs on elements and free atoms, which many crystals share, are mostly left out too. Machines differ, so like runs' times can differ severalfold. K-points are counted before symmetry."], "calculated": {"the local density approximation": [{"method": "LDA", "program": "our DFT code", "notes": ["Its PAW files were made for PBE, and in tests two programs' LDA formation energies typically differed by 0.01 eV per atom, and by 0.02 in oxides."], "values": {"formation energy": -0.619}, "volume_above_measured_percent": -1.9, "vCPU_hours": 0.064, "longest_run": "Our DFT code, LDA single point with band energies (6 atoms, 270 k-points, bands at 256 k-points): 9 s on 4 vCPUs (Intel Xeon)"}], "GGAs": [{"method": "AM05", "program": "VASP 6.6.1", "values": {"formation energy": -0.595}, "volume_above_measured_percent": -1.3}, {"method": "BLYP", "program": "our DFT code", "values": {"formation energy": -0.423}, "volume_above_measured_percent": 7.7, "vCPU_hours": 0.072, "longest_run": "Our DFT code, BLYP relaxation (6 atoms, 216 k-points, 8 steps): 11 s on 4 vCPUs (Intel Xeon)"}, {"method": "PBE", "program": "VASP 6.6.1", "values": {"formation energy": -0.542}, "volume_above_measured_percent": 2.1}, {"method": "PBE", "program": "our DFT code", "values": {"formation energy": -0.542}, "volume_above_measured_percent": 2.1, "vCPU_hours": 0.071, "longest_run": "Our DFT code, PBE relaxation (6 atoms, 216 k-points, 7 steps): 10 s on 4 vCPUs (Intel Xeon)"}, {"method": "PBEsol", "program": "our DFT code", "values": {"formation energy": -0.601}, "volume_above_measured_percent": -0.6, "vCPU_hours": 0.068, "longest_run": "Our DFT code, PBEsol single point with band energies (6 atoms, 270 k-points, bands at 256 k-points): 10 s on 4 vCPUs (Intel Xeon)"}, {"method": "PBEsol", "program": "VASP 6.6.1", "values": {"formation energy": -0.6}, "volume_above_measured_percent": -0.6}, {"method": "revPBE", "program": "our DFT code", "values": {"formation energy": -0.499}, "volume_above_measured_percent": 3.0, "vCPU_hours": 0.071, "longest_run": "Our DFT code, revPBE relaxation (6 atoms, 216 k-points, 7 steps): 11 s on 4 vCPUs (Intel Xeon)"}, {"method": "RPBE", "program": "our DFT code", "values": {"formation energy": -0.484}, "volume_above_measured_percent": 3.3, "vCPU_hours": 0.072, "longest_run": "Our DFT code, RPBE single point with band energies (6 atoms, 270 k-points, bands at 248 k-points): 10 s on 4 vCPUs (Intel Xeon)"}], "GGAs with dispersion forces": [{"method": "BEEF-vdW", "program": "VASP 6.6.1", "values": {"formation energy": -0.484}, "volume_above_measured_percent": 2.4}, {"method": "optB86b-vdW", "program": "VASP 6.6.1", "values": {"formation energy": -0.54}, "volume_above_measured_percent": 1.4}, {"method": "optB88-vdW", "program": "VASP 6.6.1", "values": {"formation energy": -0.513}, "volume_above_measured_percent": 3.4}, {"method": "PBE+D3", "program": "our DFT code", "values": {"formation energy": -0.61}, "volume_above_measured_percent": -0.6, "vCPU_hours": 0.07, "longest_run": "Our DFT code, PBE+D3 single point with band energies (6 atoms, 270 k-points, bands at 256 k-points): 10 s on 4 vCPUs (Intel Xeon)"}, {"method": "rev-vdW-DF2", "program": "VASP 6.6.1", "values": {"formation energy": -0.541}, "volume_above_measured_percent": 1.6}, {"method": "revPBE+D3", "program": "our DFT code", "values": {"formation energy": -0.649}, "volume_above_measured_percent": -2.2, "vCPU_hours": 0.06, "longest_run": "Our DFT code, revPBE+D3 single point with band energies (6 atoms, 270 k-points, bands at 257 k-points): 9 s on 4 vCPUs (Intel Xeon)"}, {"method": "rVV10", "program": "VASP 6.6.1", "values": {"formation energy": -0.46}, "volume_above_measured_percent": 5.4}, {"method": "vdW-DF-cx", "program": "VASP 6.6.1", "values": {"formation energy": -0.56}, "volume_above_measured_percent": 0.4}, {"method": "vdW-DF2", "program": "VASP 6.6.1", "values": {"formation energy": -0.374}, "volume_above_measured_percent": 11.0}, {"method": "vdW-DF3-opt2", "program": "VASP 6.6.1", "values": {"formation energy": -0.547}, "volume_above_measured_percent": 1.3}], "meta-GGAs": [{"method": "LAK", "program": "VASP 6.6.1", "values": {"formation energy": -0.519}, "volume_above_measured_percent": 2.5}, {"method": "MS2", "program": "VASP 6.6.1", "values": {"formation energy": -0.457}, "volume_above_measured_percent": -0.5}, {"method": "OFR2", "program": "VASP 6.6.1", "notes": ["In our tests this functional took one or more elements, which it isn't run on, to energies that seem too low by over 0.1 eV per atom. A compound could do the same."], "values": {"formation energy": -0.559}, "volume_above_measured_percent": 0.4}, {"method": "revTPSS", "program": "VASP 6.6.1", "notes": ["In our tests this functional took one or more elements, which it isn't run on, to energies that seem too low by over 0.1 eV per atom. A compound could do the same."], "values": {"formation energy": -0.503}, "volume_above_measured_percent": -0.7}, {"method": "r²SCAN", "program": "our DFT code", "values": {"formation energy": -0.607, "cohesive energy": 5.57}, "volume_above_measured_percent": 1.0, "vCPU_hours": 0.082, "longest_run": "Our DFT code, r²SCAN relaxation (6 atoms, 216 k-points, 6 steps): 11 s on 4 vCPUs (Intel Xeon)"}, {"method": "r²SCAN", "program": "VASP 6.6.1", "values": {"formation energy": -0.605, "cohesive energy": 5.55}, "volume_above_measured_percent": 0.9}, {"method": "r²SCAN", "program": "ABINIT 10.8.3", "values": {"formation energy": -0.601}, "volume_above_measured_percent": 1.2}, {"method": "r²SCAN+D3", "program": "our DFT code", "values": {"formation energy": -0.643}, "volume_above_measured_percent": -0.3, "vCPU_hours": 0.073, "longest_run": "Our DFT code, r²SCAN+D3 relaxation (6 atoms, 216 k-points, 6 steps): 11 s on 4 vCPUs (Intel Xeon)"}, {"method": "r²SCAN+D4", "program": "our DFT code", "values": {"formation energy": -0.635}, "volume_above_measured_percent": 0.1, "vCPU_hours": 0.066, "longest_run": "Our DFT code, r²SCAN+D4 single point with band energies (6 atoms, 270 k-points, bands at 256 k-points): 12 s on 4 vCPUs (Intel Xeon)"}, {"method": "r²SCAN+rVV10", "program": "our DFT code", "values": {"formation energy": -0.609, "cohesive energy": 5.84}, "volume_above_measured_percent": 0.4, "vCPU_hours": 0.077, "longest_run": "Our DFT code, r²SCAN+rVV10 relaxation (6 atoms, 216 k-points, 6 steps): 12 s on 4 vCPUs (Intel Xeon)"}, {"method": "r²SCAN-L", "program": "VASP 6.6.1", "notes": ["In our tests this functional took one or more elements, which it isn't run on, to energies that seem too low by over 0.1 eV per atom. A compound could do the same."], "values": {"formation energy": -0.521}, "volume_above_measured_percent": 2.2}, {"method": "SCAN", "program": "VASP 6.6.1", "values": {"formation energy": -0.576}, "volume_above_measured_percent": -0.6}, {"method": "r²SCAN+rVV10, corrected for spin–orbit coupling", "program": "our DFT code", "structure_from": "r²SCAN+rVV10", "spin_orbit_shift_from": {"formation energy": "r²SCAN+rVV10+SOC in our DFT code"}, "values": {"formation energy": -0.593}, "vCPU_hours": 0.013, "longest_run": "Our DFT code, r²SCAN+rVV10+SOC single point with band energies (6 atoms, 144 k-points, bands at 15 k-points): 12 s on 4 vCPUs (Intel Xeon)"}, {"method": "r²SCAN, corrected for spin–orbit coupling", "program": "our DFT code", "structure_from": "r²SCAN", "spin_orbit_shift_from": {"formation energy": "r²SCAN+SOC in our DFT code"}, "values": {"formation energy": -0.591}, "vCPU_hours": 0.011, "longest_run": "Our DFT code, r²SCAN+SOC single point with band energies (6 atoms, 144 k-points, bands at 16 k-points): 10 s on 4 vCPUs (Intel Xeon)"}], "hybrid functionals": [{"method": "B3LYP", "program": "our DFT code", "values": {"formation energy": -0.574}, "volume_above_measured_percent": 3.9, "vCPU_hours": 0.6, "longest_run": "Our DFT code, B3LYP relaxation (6 atoms, 108 k-points, 6 steps): 31 s on 16 vCPUs (AMD EPYC)"}, {"method": "HSE06", "program": "our DFT code", "values": {"formation energy": -0.694}, "volume_above_measured_percent": -0.8, "vCPU_hours": 0.67, "longest_run": "Our DFT code, HSE06 relaxation (6 atoms, 108 k-points, 7 steps): 56 s on 16 vCPUs (Intel Xeon)"}, {"method": "HSE06", "program": "VASP 6.6.1", "values": {"formation energy": -0.697}, "volume_above_measured_percent": -0.9}, {"method": "HSE06+D3", "program": "our DFT code", "values": {"formation energy": -0.758}, "volume_above_measured_percent": -3.7, "vCPU_hours": 0.58, "longest_run": "Our DFT code, HSE06+D3 single point (6 atoms, 108 k-points, spin-polarised): 37 s on 16 vCPUs (Intel Xeon)"}, {"method": "HSEsol", "program": "our DFT code", "values": {"formation energy": -0.731}, "volume_above_measured_percent": -2.2, "vCPU_hours": 1.5, "longest_run": "Our DFT code, HSEsol single point with band energies (6 atoms, 250 k-points, bands at 7 k-points): 2.4 min on 16 vCPUs (AMD EPYC)"}, {"method": "PBE0", "program": "our DFT code", "values": {"formation energy": -0.709}, "volume_above_measured_percent": -0.8, "vCPU_hours": 0.63, "longest_run": "Our DFT code, PBE0 relaxation (6 atoms, 108 k-points, 6 steps): 37 s on 16 vCPUs (AMD EPYC)"}, {"method": "r²SCAN0", "program": "our DFT code", "values": {"formation energy": -0.755}, "volume_above_measured_percent": -1.3, "vCPU_hours": 0.66, "longest_run": "Our DFT code, r²SCAN0 single point (6 atoms, 108 k-points, spin-polarised): 41 s on 16 vCPUs (AMD EPYC)"}, {"method": "r²SCANh", "program": "our DFT code", "values": {"formation energy": -0.665}, "volume_above_measured_percent": 0.0, "vCPU_hours": 0.55, "longest_run": "Our DFT code, r²SCANh single point (6 atoms, 108 k-points, spin-polarised): 42 s on 16 vCPUs (Intel Xeon)"}, {"method": "HSE06, corrected for spin–orbit coupling", "program": "our DFT code", "structure_from": "HSE06", "spin_orbit_shift_from": {"formation energy": "r²SCAN+SOC in our DFT code"}, "values": {"formation energy": -0.678}, "vCPU_hours": 0.12, "longest_run": "Our DFT code, HSE06+SOC single point with band energies (6 atoms, 54 k-points, bands at 3 k-points): 24 s on 16 vCPUs (AMD EPYC)"}]}, "notes_on_the_results": {"notes_on_several_methods": [{"methods": ["MS2", "OFR2", "revTPSS", "r²SCAN in our DFT code", "r²SCAN-L", "r²SCAN, corrected for spin–orbit coupling", "HSE06 in our DFT code", "HSE06, corrected for spin–orbit coupling"], "note": "Its formation energy is from hcp Os (space group P6_3/mmc) and black P (space group Cmce; measured enthalpies usually start from red P or else from white P, which lies higher)."}]}}